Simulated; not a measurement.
{"formula": "TlCu2OsCl8", "space_group": "P-1", "property": "Bader charges", "method": {"name": "r²SCAN+U+rVV10 (U = 3 eV on Cu), with Bader's analysis of the density", "program": "our DFT code", "known_error": "In our tests on over 100 crystals, our DFT code's and VASP's mean charges of an element differed by 0.01 e in the median, and by about 0.3 e at most, in perchlorates, where our DFT code's match a calculation with all the electrons."}, "notes": ["Sites are numbered by element in the order of the structure's list, and are given only where an element's atoms differ by 0.05 e or more.", "A Bader charge is not an oxidation state: in a salt it's usually smaller, and in an alloy it also counts how the atoms share the space.", "Our own script averages the atoms' charges, and gives any maximum of the density on a bond between two like atoms of a non-metal or metalloid to those atoms.", "Electrons between the atoms, as in an electride, count as an atom's unless the density has a maximum there.", "The values leave out spin–orbit coupling.", "The remaining notes are on the crystal's structure and ground state.", "The magnetic orders were compared without spin–orbit coupling, which is strong on Os, and can change which is lowest.", "r²SCAN+U+rVV10 can choose the wrong magnetic order, or give one to a crystal that really has none."], "caution": "The crystal's structure or ground state is in some doubt; see the notes after the results.", "values": {"mean_charges_e": {"Tl": 0.8, "Cu": 0.77, "Os": 1.55, "Cl": -0.49}, "charges_of_unlike_sites_e": {"Cl1": -0.5, "Cl2": -0.43, "Cl3": -0.44, "Cl4": -0.57}, "mean_basin_volumes_Å3": {"Tl": 31.3, "Cu": 13.5, "Os": 13.5, "Cl": 27.0}}, "structure": {"cell": {"a": 5.922, "b": 6.466, "c": 8.047, "alpha": 72.69, "beta": 80.7, "gamma": 85.3}, "sites": [["Tl", "1a", 0, 0, 0], ["Cu", "2i", 0.4741, 0.5241, 0.8115], ["Os", "1g", 0, 0.5, 0.5], ["Cl", "2i", 0.076, 0.5149, 0.7747], ["Cl", "2i", 0.1642, 0.8291, 0.3698], ["Cl", "2i", 0.3501, 0.3135, 0.4619], ["Cl", "2i", 0.5101, 0.7729, 0.9579]], "relaxed_in": "r²SCAN+U+rVV10 (U = 3 eV on Cu)", "starting_structure": "a calculated one from the Alexandria database"}, "ground_state": {"method": "r²SCAN+U+rVV10", "program": "our DFT code", "energy_above_hull_meV_per_atom": 40, "magnetic_order": "antiferromagnetic"}, "notes_on_the_results": {"notes": ["The remaining notes are on the crystal's structure and ground state.", "The crystal comes out as a metal with its U, which suits insulators: a U favours moments, and an order of charges or orbitals that would open a gap can be missed.", "Spin–orbit coupling takes the ground state's density of states at the Fermi level from 0.18 to 0.22 per eV per atom."]}, "run_times": {"this_property": ["Our DFT code, r²SCAN+U+rVV10 single point with Bader charges (24 atoms, 168 k-points, spin-polarised): 85 s on 16 vCPUs (AMD EPYC)."]}}